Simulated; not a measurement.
{"formula": "Rh2VIn", "space_group": "I4/mmm", "property": "plasma frequency and Fermi velocity", "method": {"name": "r²SCAN", "program": "The DFT code and BoltzTraP2 26.3.1", "known_error": "In our tests on 28 metals, its plasma frequencies missed the measured ones by 13% in the median and were mostly too high, most of all in the magnets Fe and FeSn, at 1.7 and 2.6 times the measured."}, "notes": ["BoltzTraP2 interpolated the bands from 385 irreducible k-points. The sums over the Fermi surface are at 300 K, without spin–orbit coupling. The plasma frequency is Drude's, unscreened. All electrons are taken to have one mean free path λ, which isn't calculated. Correlations that make electrons heavier are left out.", "These are the figures of the magnetic order that is given, and can change much with that order.", "The remaining notes are on the crystal's structure and ground state.", "A non-collinear magnetic order, of which none was calculated, may be lower.", "r²SCAN can give a metal moments that are too large, or that the real one lacks, and can choose the wrong order."], "structure": {"cell": {"a": 4.135, "c": 7.064}, "sites": [["Rh", "4d", 0, 0.5, 0.25], ["V", "2a", 0, 0, 0], ["In", "2b", 0, 0, 0.5]], "relaxed_in": "r²SCAN", "starting_structure": "a calculated one from the Alexandria database"}, "values": {"plasma_frequency_eV": 3.7, "rms_fermi_velocity_1e5_m_per_s": 3.82, "resistivity_times_mean_free_path_1e-16_ohm_m2": 14.6, "lowest_plasma_frequency_eV": 2.63, "highest_plasma_frequency_eV": 5.21, "resistivity_times_mean_free_path_along_best_axis_1e-16_ohm_m2": 8.05, "resistivity_times_mean_free_path_along_worst_axis_1e-16_ohm_m2": 24.8}, "ground_state": {"method": "r²SCAN", "program": "dft", "energy_above_hull_meV_per_atom": 54, "magnetic_order": "antiferromagnetic"}, "notes_on_the_results": {"notes": ["The plasma frequency is 2.63 eV in the ab plane and 5.21 along c, with a root mean square of 3.70. On their own k-mesh, these sums have 0.54 states per eV and atom at the Fermi level.", "The resistivity times λ is 24.8 × 10⁻¹⁶ Ω m² in the ab plane and 8.05 along c, with a harmonic mean of 14.6."]}, "run_times": {"this_property": ["r²SCAN single point with band energies, 5 runs (16 atoms, 864 k-points, spin-polarised): from 57 s (bands at 69 k-points) to 2.5 min (bands at 320 k-points) on 16 vCPUs (Intel Xeon), summing to 9.4 min.", "BoltzTraP2, band interpolation and Boltzmann transport, 3 runs (16 atoms, 24 bands): from 6 s (156 irreducible k-points) to 8 s (385 irreducible k-points) on 4 vCPUs (Intel Xeon), summing to 21 s.", "Together these used 2.5 vCPU-hours."]}}